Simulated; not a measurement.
{"series": "CCHCHCC* → CCHCHC* + C*, on the clean faces of conductors", "what_changes": "the face", "about": "These values are gathered from the members' own records, and the series may have further members that aren't given here. A pair of members is compared in the methods that have both. The methods disagree on it if two put it in opposite orders, each by more than any stated margin, and it's otherwise too close to tell if one is within that margin. Signs are counted likewise. A percentage is null where the mean size is within the margin. Agreement between methods doesn't show that they're right.", "quantities": [{"quantity": "the reaction's energy, in eV", "methods_and_checks": ["Plane-wave PAW DFT. rev-vdW-DF2 made the structures and vibrations, from starts that learned potentials proposed, and r²SCAN+rVV10, optB88-vdW and RPBE are single points on those structures. optB88-vdW is close kin to rev-vdW-DF2, so their agreement shows little, and RPBE has no dispersion, so it binds large fragments too weakly. A star marks what is adsorbed. Each fragment is alone in its cell on a clean face, where a film that grows is crowded and rough. Energies are electronic, with no zero-point energy unless they say so. Against 9 binding energies of H, O and small molecules on Ru, Rh and Ir, derived from measurements, the mean absolute error was 0.33 eV (29% of the mean size) in rev-vdW-DF2, 0.49 (43%) in r²SCAN+rVV10, 0.33 (29%) in optB88-vdW and 0.29 (25%) in RPBE. In rev-vdW-DF2, all of them were too strong. RPBE's error is mostly that of NH₃ and two alkanes, which it binds too weakly or not at all. In rev-vdW-DF2, 7 differences between them of over 0.2 eV (0.61 on average) were 25% off, and 100% had the right sign. So rev-vdW-DF2 missed our pass mark (0.2 eV and 25%, with differences under 50% off and 85% right in sign). Trends between faces are barely tested. No measured case had a halogen, a precursor or a large ligand, or was on Mo or a compound."], "members": [{"member": "Ir(100)", "rev-vdW-DF2": -0.43, "r²SCAN+rVV10": -0.5, "optB88-vdW": -0.3, "RPBE": -0.45}, {"member": "Ir(211)", "rev-vdW-DF2": -0.04, "r²SCAN+rVV10": -0.12, "optB88-vdW": -0.05, "RPBE": -0.05}, {"member": "Rh(100)", "rev-vdW-DF2": -1.08, "r²SCAN+rVV10": -1.31, "optB88-vdW": -0.9, "RPBE": -0.89}, {"member": "Rh(211)", "rev-vdW-DF2": -0.3, "r²SCAN+rVV10": -0.46, "optB88-vdW": -0.18, "RPBE": -0.21}, {"member": "Ru(0001)", "rev-vdW-DF2": -0.61, "r²SCAN+rVV10": -0.68, "optB88-vdW": -0.57, "RPBE": -0.56}, {"member": "Ru(10-11)", "rev-vdW-DF2": -1.15, "r²SCAN+rVV10": -1.35, "optB88-vdW": -0.95, "RPBE": -0.91}, {"member": "RuAl(110)", "rev-vdW-DF2": -0.14, "r²SCAN+rVV10": -0.25, "optB88-vdW": -0.09, "RPBE": -0.17}], "agreement": {"margin": 0.05, "all methods but RPBE": {"on_each_member's_sign": {"agree": 6, "disagree": 0, "too_close_to_tell": 1}, "on_each_pair's_order": {"agree": 18, "disagree": 0, "too_close_to_tell": 3}}, "all methods": {"on_each_member's_sign": {"agree": 6, "disagree": 0, "too_close_to_tell": 1}, "on_each_pair's_order": {"agree": 17, "disagree": 0, "too_close_to_tell": 4}}, "r²SCAN+rVV10 against rev-vdW-DF2": {"on_each_member's_sign": {"agree": 6, "disagree": 0, "too_close_to_tell": 1}, "on_each_pair's_order": {"agree": 19, "disagree": 0, "too_close_to_tell": 2}, "mean_difference": -0.131, "mean_absolute_difference_as_percent_of_the_mean_size": 24.5, "mean_absolute_difference_in_changes_between_members_as_percent_of_their_mean_size": 14.9}, "optB88-vdW against rev-vdW-DF2": {"on_each_member's_sign": {"agree": 6, "disagree": 0, "too_close_to_tell": 1}, "on_each_pair's_order": {"agree": 19, "disagree": 0, "too_close_to_tell": 2}, "mean_difference": 0.101, "mean_absolute_difference_as_percent_of_the_mean_size": 19.5, "mean_absolute_difference_in_changes_between_members_as_percent_of_their_mean_size": 17.9}, "RPBE against rev-vdW-DF2": {"on_each_member's_sign": {"agree": 6, "disagree": 0, "too_close_to_tell": 1}, "on_each_pair's_order": {"agree": 19, "disagree": 0, "too_close_to_tell": 2}, "mean_difference": 0.0729, "mean_absolute_difference_as_percent_of_the_mean_size": 16.8, "mean_absolute_difference_in_changes_between_members_as_percent_of_their_mean_size": 24.1}}}, {"quantity": "the barrier, as the rise from the reactants to the highest of them, the top and the products, in eV", "methods_and_checks": ["Plane-wave PAW DFT. rev-vdW-DF2 made the structures and vibrations, from starts that learned potentials proposed, and r²SCAN+rVV10, optB88-vdW and RPBE are single points on those structures. optB88-vdW is close kin to rev-vdW-DF2, so their agreement shows little, and RPBE has no dispersion, so it binds large fragments too weakly. A star marks what is adsorbed. Each fragment is alone in its cell on a clean face, where a film that grows is crowded and rough. Energies are electronic, with no zero-point energy unless they say so. Against 15 barriers of small molecules on Ru, Rh, Ir and NiAl, derived from measurements (three are those of functionals that match molecular beams, one of them RPBE), the mean absolute error was 0.41 eV (46% of the mean size) in rev-vdW-DF2, 0.50 (55%) in r²SCAN+rVV10, 0.35 (39%) in optB88-vdW and 0.16 (18%) in RPBE. On average rev-vdW-DF2 put the 7 from the gas 0.56 eV (77%) too low, the 5 splittings on the surface 0.29 eV (31%) too low and the 3 recombinations 0.28 eV (22%) too high. In rev-vdW-DF2, 29 differences between them of over 0.2 eV (0.87 on average) were 58% off, and 86% had the right sign. So rev-vdW-DF2 missed our pass mark (0.2 eV and 25%, with differences under 50% off and 85% right in sign). RPBE met it. Trends between faces are barely tested. No measured case had a halogen, a precursor or a large ligand, or was on Mo or a silicide."], "members": [{"member": "Ir(100)", "rev-vdW-DF2": 1.38, "r²SCAN+rVV10": 1.5, "optB88-vdW": 1.49, "RPBE": 1.35}, {"member": "Ir(211)", "rev-vdW-DF2": 1.28, "r²SCAN+rVV10": 1.35, "optB88-vdW": 1.14, "RPBE": 1.12}, {"member": "Rh(100)", "rev-vdW-DF2": 0.86, "r²SCAN+rVV10": 0.79, "optB88-vdW": 0.99, "RPBE": 0.99}, {"member": "Rh(211)", "rev-vdW-DF2": 1.31, "r²SCAN+rVV10": 1.33, "optB88-vdW": 1.4, "RPBE": 1.4}, {"member": "Ru(0001)", "rev-vdW-DF2": 1.1, "r²SCAN+rVV10": 1.14, "optB88-vdW": 1.15, "RPBE": 1.14}, {"member": "Ru(10-11)", "rev-vdW-DF2": 0.76, "r²SCAN+rVV10": 0.71, "optB88-vdW": 0.93, "RPBE": 0.91}, {"member": "RuAl(110)", "rev-vdW-DF2": 1.22, "r²SCAN+rVV10": 1.09, "optB88-vdW": 1.31, "RPBE": 1.28}], "agreement": {"margin": 0.05, "all methods but RPBE": {"on_each_member's_sign": {"agree": 7, "disagree": 0}, "on_each_pair's_order": {"agree": 17, "disagree": 1, "too_close_to_tell": 3}}, "all methods": {"on_each_member's_sign": {"agree": 7, "disagree": 0}, "on_each_pair's_order": {"agree": 16, "disagree": 1, "too_close_to_tell": 4}}, "r²SCAN+rVV10 against rev-vdW-DF2": {"on_each_member's_sign": {"agree": 7, "disagree": 0}, "on_each_pair's_order": {"agree": 19, "disagree": 0, "too_close_to_tell": 2}, "mean_difference": 0.0, "mean_absolute_difference_as_percent_of_the_mean_size": 6.3, "mean_absolute_difference_in_changes_between_members_as_percent_of_their_mean_size": 38.1}, "optB88-vdW against rev-vdW-DF2": {"on_each_member's_sign": {"agree": 7, "disagree": 0}, "on_each_pair's_order": {"agree": 18, "disagree": 1, "too_close_to_tell": 2}, "mean_difference": 0.0714, "mean_absolute_difference_as_percent_of_the_mean_size": 9.9, "mean_absolute_difference_in_changes_between_members_as_percent_of_their_mean_size": 37.8}, "RPBE against rev-vdW-DF2": {"on_each_member's_sign": {"agree": 7, "disagree": 0}, "on_each_pair's_order": {"agree": 17, "disagree": 1, "too_close_to_tell": 3}, "mean_difference": 0.04, "mean_absolute_difference_as_percent_of_the_mean_size": 8.3, "mean_absolute_difference_in_changes_between_members_as_percent_of_their_mean_size": 44.2}}}]}